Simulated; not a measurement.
{"formula": "ZrNi4Sn", "space_group": "F-43m", "property": "surface energy and work function", "of": {"face": "(1 0 0)", "termination": "half a plane of Zr, with 2 Ni at 0.86 Å beneath it as cut"}, "method": {"name": "r²SCAN on a slab", "program": "dft", "known_error": "In our r²SCAN tests on four faces of Fe and Ni, work functions were 0.25 to 1.0 eV too low, and Fe's mean surface energy matched measurement; other magnets' are untested."}, "notes": ["The slab was started in the crystal's magnetic order, and no other was tried at the face.", "The surface stress is rough: in our test on one face of a metal, it went from 0.8 to 1.9 N/m with the mesh and the thickness.", "The cut leaves half of one plane on each side, and a face that ends in a whole plane can have very different values.", "The cut breaks 25.4 Zr–Ni (2.85 Å), 17.0 Ni–Ni (2.43 Å), 17.0 Ni–Sn (2.85 Å) and 8.5 Zr–Sn (2.97 Å) bonds per nm², for the two new faces together.", "The slab is bare and stoichiometric. A learned potential (PET-OMat) chose its cut and starting positions, from which r²SCAN relaxed it. A reconstruction may have been missed, and no other thickness was tried.", "The values leave out spin–orbit coupling."], "caution": "The crystal's structure or ground state is in some doubt; see the notes after the results.", "structure": {"cell": {"a": 6.87}, "sites": [["Zr", "4a", 0, 0, 0], ["Ni", "16e", 0.6252, 0.6252, 0.6252], ["Sn", "4c", 0.25, 0.25, 0.25]], "relaxed_in": "r²SCAN", "starting_structure": "a calculated one from the Materials Project", "slab": {"atoms": 36, "thickness_A": 10.3, "surface_cell": {"a": 6.87, "b": 6.87, "gamma": 90.0}}}, "values": {"surface_energy_J_per_m2": 1.77, "work_function_eV": 3.82, "tensile_surface_stress_averaged_over_directions_N_per_m": 1.9, "outer_atoms_move_out_from_slab_middle_A": {"Zr": -0.47}}, "ground_state": {"method": "r²SCAN", "program": "dft", "energy_above_hull_meV_per_atom": 29, "magnetic_order": "ferromagnetic"}, "notes_on_the_results": {"notes": ["The remaining notes are on the crystal's structure and ground state.", "DFT often gives a metal weak moments that the real one lacks, so this one's may not be real."]}, "run_times": {"this_property": ["The learned potential PET-OMat, first guess at the structure, which DFT may not use (6 atoms): 10 s on 4 vCPUs (Intel Xeon).", "The learned potential PET-OMat, screening and relaxations of candidate slabs, 3 runs (at most 96 atoms): from 39 s (1 face) to 2.2 min (7 faces) on 16 vCPUs (AMD EPYC), summing to 3.5 min.", "r²SCAN relaxation in a fixed cell, 4 runs (spin-polarised, cell with vacuum): from 26 s (18 atoms, 64 k-points, 4 steps) to 2.3 min (30 atoms, 48 k-points, 5 steps) on 16 vCPUs (AMD EPYC), summing to 6.8 min.", "r²SCAN single point, 5 runs (spin-polarised): from 37 s (18 atoms, 144 k-points, cell with vacuum) to 2.7 min (30 atoms, 96 k-points, cell with vacuum) on 16 vCPUs (AMD EPYC), summing to 9.1 min.", "r²SCAN single point, 2 runs (6 atoms, spin-polarised): 3.3 min (2,448 k-points) and 5.7 min (2,592 k-points) on 4 vCPUs (AMD EPYC).", "Together these used 5.8 vCPU-hours.", "These runs were for 4 cuts of its faces together."]}}